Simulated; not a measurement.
{"formula": "BaIn2Sn2", "space_group": "I4/mmm", "property": "orbital make-up of the electronic states", "method": {"name": "r²SCAN, with Löwdin's projections of the states", "program": "our DFT code", "known_error": "In our tests on 61 crystals, our DFT code and VASP agreed within 0.05 eV on a centre and 1 point on a share nine times in ten, but another choice of orbitals often changes a share by 10 to 60% of itself, and typically moves a centre by 0.1 eV, or by 0.3 for an early metal's d and 0.7 for a metal's p."}, "notes": ["Our DFT code projects the states on free atoms' orbitals, made orthogonal by Löwdin's method, and our own script averages over energy, so counts and shares are approximate.", "A shell's centre is the mean energy of the middle 80% of its filled states, over all its element's atoms, and its marks are the means around their 10% and 90% points. Its count includes its share of the bonds, so a formally empty shell has one too.", "Energies are from the Fermi level, and states are counted down to −17 eV. A shell may have gaps between its marks, so its centre is a mean and needn't be a level. Weight in a distant band can pull a mark far out, and the centre too.", "Densities of states are of both spins, and are converged to about 5%, except beside narrow peaks and in dips. Those at the Fermi level are averaged over about 0.1 eV, so beside a steep edge they take in its tail.", "The rest of the states lies in shells that aren't named, such as most elements' outer s, or in no orbital, as between the atoms. Most metals' empty p shells aren't projected on, so their neighbours' counts and shares take in part of that weight.", "The empty d shell of Ba is projected on for the shares, and not for the counts.", "The d shell of Ba is wide enough to take in part of the neighbours' states, so its weight at the Fermi level can be too high.", "These states are calculated without spin–orbit coupling, which would split Ba 5p, In 5p and Sn 5p.", "The remaining notes are on the crystal's structure and ground state.", "Another structure of this formula, one from OQMD in space group I4/mmm too but with its atoms arranged differently, lies 38 meV per atom below the crystal.", "r²SCAN puts grey tin, the reference for Sn, about 0.1 eV per atom too far below white tin, the metal (against the real difference in Mehl et al., arXiv:2010.07168). So a metal's formation energy can be about 0.1 eV too high for each Sn atom, as our fit to measured intermetallics also finds, with a wide scatter. That changes its energy above the hull only where elemental Sn is a competing phase."], "values": {"filled_shells": {"Ba 5p": {"electrons_per_atom": 6.0, "centre_eV": -14.68, "lower_mark_eV": -14.7, "upper_mark_eV": -14.6}, "In 5s": {"electrons_per_atom": 1.3, "centre_eV": -5.34, "lower_mark_eV": -9.2, "upper_mark_eV": -1.1}, "In 5p": {"electrons_per_atom": 1.9, "centre_eV": -3.71, "lower_mark_eV": -8.7, "upper_mark_eV": -0.7}, "Sn 5s": {"electrons_per_atom": 1.5, "centre_eV": -7.21, "lower_mark_eV": -9.4, "upper_mark_eV": -2.0}, "Sn 5p": {"electrons_per_atom": 2.9, "centre_eV": -2.9, "lower_mark_eV": -6.5, "upper_mark_eV": -0.7}}, "states_at_the_fermi_level_per_eV_per_atom": 0.41, "mean_states_per_eV_per_atom_in_ranges_from_the_fermi_level": {"−1.5 to 0 eV": 0.39, "−0.3 to 0 eV": 0.37, "0 to 0.3 eV": 0.39, "0 to 1.5 eV": 0.56}, "shares_at_the_fermi_level_percent": {"Sn 5p": 37, "In 5p": 19, "Ba 5d": 16, "In 5s": 15, "Sn 5s": 9, "the rest": 5}, "states_at_the_fermi_level_per_eV_per_atom_of_its_element": {"Ba 5d": 0.33, "In 5s": 0.15, "In 5p": 0.2, "Sn 5s": 0.088, "Sn 5p": 0.38}}, "structure": {"cell": {"a": 4.953, "c": 13.062}, "sites": [["Ba", "2a", 0, 0, 0], ["In", "4d", 0, 0.5, 0.25], ["Sn", "4e", 0, 0, 0.3821]], "relaxed_in": "r²SCAN", "starting_structure": "a calculated one from the Alexandria database"}, "ground_state": {"method": "r²SCAN", "program": "our DFT code", "energy_above_hull_meV_per_atom": 55, "magnetic_order": "none"}, "notes_on_the_results": {"notes": ["Within 1.5 eV of the Fermi level the density of states, per eV and atom and averaged over about 0.1 eV, is highest (0.84) at +1.35 eV. Within 1.5 eV of the Fermi level it is lowest (0.27) at −1.35 eV."]}, "run_times": {"this_property": ["Our DFT code, r²SCAN single point with density of states, 2 runs (5 atoms, 8×8×8 k-mesh, 14×14×14 k-mesh for the density of states): 53 to 78 s each on 4 vCPUs (Intel Xeon).", "Of these, the runs added for the analysis of the shells (methods run: r²SCAN) used 5.2 vCPU-minutes.", "Of these, the runs added for the analysis of the Fermi level (methods run: r²SCAN) used 3.5 vCPU-minutes.", "A calculation may also rest on runs that weren't added for it."]}}